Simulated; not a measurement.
{"formula": "CdZn4O5", "space_group": "I-4m2", "property": "infrared spectrum", "method": {"name": "r²SCAN, from the harmonic vibrations at Γ and the Born charges", "program": "dft", "known_error": "In our tests of r²SCAN on 200 measured infrared and Raman lines of 41 crystals, half of the frequencies were within 1.6% and nine in ten within 7%, soft ones worst, but no intensity was compared with a measurement."}, "notes": ["By symmetry, the optical modes are 4A1, seen in Raman spectra alone; and 5B2 + 9E, seen in both Raman and infrared spectra.", "Only a few kinds of bond are examined in naming a mode's motion, so it may also stretch others.", "The lines are at their harmonic, transverse frequencies. Stability away from Γ wasn't calculated. Intensities are areas, averaged over directions and for a mole of the formula as it's written. A relative one has the largest as 100, and is null where symmetry forbids the line. Brackets give the direction of the field that is absorbed. Only the main shares of the kinetic energy are given.", "The remaining notes are on the crystal's structure and ground state.", "The gap of an oxide of Zn, Cd, In or tetravalent Sn in r²SCAN is often half the real one."], "caution": "Some of these results are doubtful; see the notes after them.", "values": {"infrared_active_lines": 14, "strongest_line_cm-1": 355, "its_intensity_km_per_mol": 2004, "total_intensity_km_per_mol": 5292, "highest_polar_longitudinal_frequency_cm-1": 545, "lines": [{"frequency_cm-1": 57, "symmetry": "E (⊥ c)", "relative_intensity": 0, "raman_active": true, "kinetic_energy": "Cd 52%, Zn 36%"}, {"frequency_cm-1": 82, "symmetry": "E (⊥ c)", "relative_intensity": 0, "raman_active": true, "kinetic_energy": "Zn 75%"}, {"frequency_cm-1": 110, "symmetry": "E (⊥ c)", "relative_intensity": 0, "raman_active": true, "kinetic_energy": "Zn 84%"}, {"frequency_cm-1": 129, "symmetry": "E (⊥ c)", "relative_intensity": 0, "raman_active": true, "kinetic_energy": "Zn 90%"}, {"frequency_cm-1": 135, "symmetry": "B2 (∥ c)", "relative_intensity": 0, "raman_active": true, "kinetic_energy": "Zn 46%, Cd 42%"}, {"frequency_cm-1": 151, "symmetry": "A1", "relative_intensity": null, "raman_active": true, "kinetic_energy": "Zn 86%"}, {"frequency_cm-1": 232, "symmetry": "B2 (∥ c)", "relative_intensity": 0, "raman_active": true, "kinetic_energy": "Zn 71%, Cd 26%"}, {"frequency_cm-1": 242, "symmetry": "A1", "relative_intensity": null, "raman_active": true, "kinetic_energy": "Zn 97%"}, {"frequency_cm-1": 355, "symmetry": "E (⊥ c)", "relative_intensity": 100, "raman_active": true, "kinetic_energy": "O 88%"}, {"frequency_cm-1": 383, "symmetry": "B2 (∥ c)", "relative_intensity": 88, "raman_active": true, "kinetic_energy": "O 82%, Zn 16%", "motion": "stretches Zn–O"}, {"frequency_cm-1": 402, "symmetry": "E (⊥ c)", "relative_intensity": 65, "raman_active": true, "kinetic_energy": "O 83%, Zn 16%", "motion": "stretches Zn–O"}, {"frequency_cm-1": 417, "symmetry": "E (⊥ c)", "relative_intensity": 9, "raman_active": true, "kinetic_energy": "O 85%, Zn 15%", "motion": "stretches Zn–O"}, {"frequency_cm-1": 450, "symmetry": "E (⊥ c)", "relative_intensity": 0, "raman_active": true, "kinetic_energy": "O 89%", "motion": "stretches Zn–O"}, {"frequency_cm-1": 470, "symmetry": "E (⊥ c)", "relative_intensity": 0, "raman_active": true, "kinetic_energy": "O 90%", "motion": "stretches Zn–O"}, {"frequency_cm-1": 531, "symmetry": "B2 (∥ c)", "relative_intensity": 0, "raman_active": true, "kinetic_energy": "O 97%", "motion": "stretches Zn–O"}, {"frequency_cm-1": 533, "symmetry": "A1", "relative_intensity": null, "raman_active": true, "kinetic_energy": "O 97%", "motion": "stretches Zn–O"}, {"frequency_cm-1": 538, "symmetry": "A1", "relative_intensity": null, "raman_active": true, "kinetic_energy": "O 86%", "motion": "stretches Zn–O"}, {"frequency_cm-1": 545, "symmetry": "B2 (∥ c)", "relative_intensity": 0, "raman_active": true, "kinetic_energy": "O 88%", "motion": "stretches Zn–O"}]}, "structure": {"cell": {"a": 3.276, "c": 23.46}, "sites": [["Cd", "2a", 0, 0, 0], ["Zn", "4e", 0, 0, 0.2028], ["Zn", "4e", 0, 0, 0.3914], ["O", "2c", 0, 0.5, 0.25], ["O", "4f", 0, 0.5, 0.0615], ["O", "4f", 0, 0.5, 0.6557]], "relaxed_in": "r²SCAN", "starting_structure": "a calculated one, made by putting other elements into a structure from the Materials Project or the Crystallography Open Database and relaxing it with the learned potential PET-OMat"}, "ground_state": {"method": "r²SCAN", "program": "dft", "energy_above_hull_meV_per_atom": 38, "magnetic_order": "none"}, "notes_on_the_results": {"notes": ["The second strongest line, at 383 cm⁻¹, is 88% as strong as the strongest, so a small error could make them change places.", "The Born charges, as means over directions and each element's atoms, are 2.20 for Cd, 2.17 for Zn and −2.17 for O."]}, "run_times": {"this_property": ["r²SCAN DFPT Γ-point phonons, permittivity and Born charges with their ground state (10 atoms, 288 k-points, 1,944-point k-mesh for the density and further k-points of its own for the field's response): 9.3 min on 4 vCPUs (Intel Xeon 6975P-C)."]}}